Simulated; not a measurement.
{"material": "amorphous Si₂Y₂O₇ on GaN", "family": "amorphous insulators on GaN and silicon carbide", "design": {"channel": "GaN", "host": "Si", "guest": "Y", "share": 0.5, "nitrogen": 0}, "what": "one periodic stack of amorphous Si₂Y₂O₇ and GaN(0001), with two interfaces", "formula": "Ga120Y20H18N120O79Si20", "method": "Quenched from the melt with the learned potential PET-MAD, and partly relaxed in r²SCAN with the channel's inner planes held. The barriers use this stack's line-up, HSE06 edges for the channel, and dielectric-dependent PBE0 edges for the vibrating glass. The channel is two mirrored halves, whose backs are capped with hydrogen and face each other across a gap.", "check_against_measurements": {"summary": "Barriers for holes were compared with 18 photoemission values from three groups, mostly of simple oxides on GaN. A change of insulator within one group's values was 0.63 eV off, against 1.03 eV for predicting no change, but among the metal oxides alone it was hardly better than predicting no change. Barriers for electrons failed the same check (1.6 eV off, no better than no change), and oxynitrides, the interface's own dipole and the other properties are unchecked.", "properties": {"barrier for holes": {"bar": "missed, with an error in a change of 0.63 eV, where 0.5 was allowed and predicting no change gives 1.03", "least_change_taken_as_resolved": "0.65 eV"}}, "failed": {"barrier for electrons": "an error in a change of 1.63 eV, against a bar of 0.50 and 1.60 for predicting no change"}}, "known_limit": "Against 12 measured cases on GaN and SiC, ten of this method's conduction edges were within about 0.8 eV, as often high as low. MgO's was about 3 eV too low, and that of an oxide of Al and Ti 1.5 eV too high. So a change in the barrier for electrons between insulators was no better than predicting none.", "caveats": ["By our own rule, a cell is partly crystallised if its cations' strongest Bragg peak is over half a perfect crystal's. Glassy ones have 0.15 to 0.4 of it, and some lie between.", "The hybrid's gaps of these glasses can miss those of real films by about 2 eV either way. Silica's is 9.9 eV against a measured 8.9 (Afanas'ev and Stesmans, 2000), and MgO's barriers on GaN are 2.3 eV for holes and 0.1 for electrons, against a measured 1.2 and 2.8 (Supardan and colleagues, 2019)."], "against_photoemission": "This very pair wasn't compared. In the check's SiO₂ on GaN, the barrier for holes is within 0.1 eV of the median of 2 series of measurements (whose values span 1.2 eV). This design may miss by another amount.", "quench_ps": 13.8, "partly_crystallised": false, "strongest_bragg_peak_of_the_cations": 0.239, "barriers_ev": {"electrons": 2.318, "holes": 1.824}, "r2scan_gap_at_one_k_point_ev": 2.37, "largest_force_left_ev_angstrom": 0.08, "structure_from_learned_potential": {"lattice_angstrom": [[9.567, 5.524, 0.0], [-9.567, 5.524, 0.0], [0.0, 0.0, 46.312]], "sites_fractional": [["Ga", 0.9992, 0.4939, 0.6032], ["Ga", 0.1657, 0.8305, 0.6056], ["Ga", 0.0016, 0.0002, 0.607], ["Ga", 0.165, 0.3291, 0.6069], ["Ga", 0.3351, 0.6626, 0.5983], ["Ga", 0.3332, 0.1664, 0.6071], ["Ga", 0.5052, 0.4975, 0.6063], ["Ga", 0.673, 0.8292, 0.6085], ["Ga", 0.4998, 0.9984, 0.6056], ["Ga", 0.666, 0.3253, 0.608], ["Ga", 0.8371, 0.6634, 0.6054], ["Ga", 0.8298, 0.1607, 0.6043], ["N", 0.1684, 0.6649, 0.5911], ["N", 0.3315, 0.9965, 0.5927], ["N", 0.1668, 0.1658, 0.5918], ["N", 0.336, 0.4959, 0.5918], ["N", 0.5042, 0.8305, 0.5931], ["N", 0.5027, 0.33, 0.5926], ["N", 0.6706, 0.6639, 0.5922], ["N", 0.8333, 0.9956, 0.592], ["N", 0.6652, 0.163, 0.5906], ["N", 0.8311, 0.494, 0.5921], ["N", 0.0006, 0.8318, 0.592], ["N", 0.9988, 0.3279, 0.5917], ["Ga", 0.1658, 0.6671, 0.5486], ["Ga", 0.3331, 0.0002, 0.5503], ["Ga", 0.1666, 0.1662, 0.5502], ["Ga", 0.3337, 0.4971, 0.5492], ["Ga", 0.5032, 0.8353, 0.5496], ["Ga", 0.5007, 0.3324, 0.5505], ["Ga", 0.6673, 0.6666, 0.5502], ["Ga", 0.8337, 0.9991, 0.5502], ["Ga", 0.6669, 0.1673, 0.5495], ["Ga", 0.8314, 0.4985, 0.5499], ["Ga", 0.9996, 0.8336, 0.55], ["Ga", 0.9999, 0.3319, 0.5496], ["N", 0.0, 0.5, 0.5359], ["N", 0.1667, 0.8333, 0.5359], ["N", 0.0, 0.0, 0.5359], ["N", 0.1667, 0.3333, 0.5359], ["N", 0.3333, 0.6667, 0.5359], ["N", 0.3333, 0.1667, 0.5359], ["N", 0.5, 0.5, 0.5359], ["N", 0.6667, 0.8333, 0.5359], ["N", 0.5, 0.0, 0.5359], ["N", 0.6667, 0.3333, 0.5359], ["N", 0.8333, 0.6667, 0.5359], ["N", 0.8333, 0.1667, 0.5359], ["Ga", 0.0, 0.5, 0.4937], ["Ga", 0.1667, 0.8333, 0.4937], ["Ga", 0.0, 0.0, 0.4937], ["Ga", 0.1667, 0.3333, 0.4937], ["Ga", 0.3333, 0.6667, 0.4937], ["Ga", 0.3333, 0.1667, 0.4937], ["Ga", 0.5, 0.5, 0.4937], ["Ga", 0.6667, 0.8333, 0.4937], ["Ga", 0.5, 0.0, 0.4937], ["Ga", 0.6667, 0.3333, 0.4937], ["Ga", 0.8333, 0.6667, 0.4937], ["Ga", 0.8333, 0.1667, 0.4937], ["N", 0.1667, 0.6667, 0.4799], ["N", 0.3333, 1.0, 0.4799], ["N", 0.1667, 0.1667, 0.4799], ["N", 0.3333, 0.5, 0.4799], ["N", 0.5, 0.8333, 0.4799], ["N", 0.5, 0.3333, 0.4799], ["N", 0.6667, 0.6667, 0.4799], ["N", 0.8333, 1.0, 0.4799], ["N", 0.6667, 0.1667, 0.4799], ["N", 0.8333, 0.5, 0.4799], ["N", 0.0, 0.8333, 0.4799], ["N", 1.0, 0.3333, 0.4799], ["Ga", 0.1667, 0.6667, 0.4376], ["Ga", 0.3333, 1.0, 0.4376], ["Ga", 0.1667, 0.1667, 0.4376], ["Ga", 0.3333, 0.5, 0.4376], ["Ga", 0.5, 0.8333, 0.4376], ["Ga", 0.5, 0.3333, 0.4376], ["Ga", 0.6667, 0.6667, 0.4376], ["Ga", 0.8333, 1.0, 0.4376], ["Ga", 0.6667, 0.1667, 0.4376], ["Ga", 0.8333, 0.5, 0.4376], ["Ga", 0.0, 0.8333, 0.4376], ["Ga", 1.0, 0.3333, 0.4376], ["N", 0.0, 0.5, 0.4238], ["N", 0.1667, 0.8333, 0.4238], ["N", 0.0, 0.0, 0.4238], ["N", 0.1667, 0.3333, 0.4238], ["N", 0.3333, 0.6667, 0.4238], ["N", 0.3333, 0.1667, 0.4238], ["N", 0.5, 0.5, 0.4238], ["N", 0.6667, 0.8333, 0.4238], ["N", 0.5, 0.0, 0.4238], ["N", 0.6667, 0.3333, 0.4238], ["N", 0.8333, 0.6667, 0.4238], ["N", 0.8333, 0.1667, 0.4238], ["Ga", 0.0, 0.5, 0.3815], ["Ga", 0.1667, 0.8333, 0.3815], ["Ga", 0.0, 0.0, 0.3815], ["Ga", 0.1667, 0.3333, 0.3815], ["Ga", 0.3333, 0.6667, 0.3815], ["Ga", 0.3333, 0.1667, 0.3815], ["Ga", 0.5, 0.5, 0.3815], ["Ga", 0.6667, 0.8333, 0.3815], ["Ga", 0.5, 0.0, 0.3815], ["Ga", 0.6667, 0.3333, 0.3815], ["Ga", 0.8333, 0.6667, 0.3815], ["Ga", 0.8333, 0.1667, 0.3815], ["N", 0.1667, 0.6667, 0.3677], ["N", 0.3333, 1.0, 0.3677], ["N", 0.1667, 0.1667, 0.3677], ["N", 0.3333, 0.5, 0.3677], ["N", 0.5, 0.8333, 0.3677], ["N", 0.5, 0.3333, 0.3677], ["N", 0.6667, 0.6667, 0.3677], ["N", 0.8333, 1.0, 0.3677], ["N", 0.6667, 0.1667, 0.3677], ["N", 0.8333, 0.5, 0.3677], ["N", 0.0, 0.8333, 0.3677], ["N", 1.0, 0.3333, 0.3677], ["H", 0.3333, 1.0, 0.3457], ["H", 0.1667, 0.1667, 0.3457], ["H", 0.3333, 0.5, 0.3457], ["H", 0.5, 0.8333, 0.3457], ["H", 0.6667, 0.6667, 0.3457], ["H", 0.6667, 0.1667, 0.3457], ["H", 0.8333, 0.5, 0.3457], ["H", 0.0, 0.8333, 0.3457], ["H", 1.0, 0.3333, 0.3457], ["Ga", 0.9938, 0.4959, 0.9993], ["Ga", 0.1617, 0.8318, 0.0017], ["Ga", 0.9953, 0.0041, 0.9994], ["Ga", 0.1666, 0.3369, 0.9977], ["Ga", 0.3382, 0.664, 0.0], ["Ga", 0.3275, 0.1611, 0.9989], ["Ga", 0.5008, 0.4965, 0.9994], ["Ga", 0.6629, 0.839, 0.0036], ["Ga", 0.4914, 0.9952, 0.0016], ["Ga", 0.6615, 0.3305, 0.9986], ["Ga", 0.8287, 0.6699, 0.0006], ["Ga", 0.8274, 0.165, 0.0019], ["N", 0.1647, 0.6618, 0.0117], ["N", 0.3255, 0.9971, 0.0157], ["N", 0.1642, 0.1688, 0.0125], ["N", 0.3355, 0.4976, 0.014], ["N", 0.4927, 0.8315, 0.0161], ["N", 0.4953, 0.3267, 0.0133], ["N", 0.6629, 0.6691, 0.0141], ["N", 0.8318, 0.003, 0.0155], ["N", 0.6607, 0.1633, 0.014], ["N", 0.8291, 0.5011, 0.0132], ["N", 0.9958, 0.8361, 0.0135], ["N", 0.9961, 0.3324, 0.0134], ["Ga", 0.1669, 0.6657, 0.0554], ["Ga", 0.3326, 0.0004, 0.0567], ["Ga", 0.167, 0.1675, 0.055], ["Ga", 0.3339, 0.4993, 0.0557], ["Ga", 0.4985, 0.833, 0.0571], ["Ga", 0.4992, 0.3318, 0.0555], ["Ga", 0.6657, 0.6663, 0.0562], ["Ga", 0.8339, 0.0008, 0.0569], ["Ga", 0.6657, 0.1663, 0.056], ["Ga", 0.8326, 0.4997, 0.0556], ["Ga", 0.9994, 0.8342, 0.0559], ["Ga", 0.0004, 0.3335, 0.0557], ["N", 0.0, 0.5, 0.0699], ["N", 0.1667, 0.8333, 0.0699], ["N", 0.0, 0.0, 0.0699], ["N", 0.1667, 0.3333, 0.0699], ["N", 0.3333, 0.6667, 0.0699], ["N", 0.3333, 0.1667, 0.0699], ["N", 0.5, 0.5, 0.0699], ["N", 0.6667, 0.8333, 0.0699], ["N", 0.5, 0.0, 0.0699], ["N", 0.6667, 0.3333, 0.0699], ["N", 0.8333, 0.6667, 0.0699], ["N", 0.8333, 0.1667, 0.0699], ["Ga", 0.0, 0.5, 0.1122], ["Ga", 0.1667, 0.8333, 0.1122], ["Ga", 0.0, 0.0, 0.1122], ["Ga", 0.1667, 0.3333, 0.1122], ["Ga", 0.3333, 0.6667, 0.1122], ["Ga", 0.3333, 0.1667, 0.1122], ["Ga", 0.5, 0.5, 0.1122], ["Ga", 0.6667, 0.8333, 0.1122], ["Ga", 0.5, 0.0, 0.1122], ["Ga", 0.6667, 0.3333, 0.1122], ["Ga", 0.8333, 0.6667, 0.1122], ["Ga", 0.8333, 0.1667, 0.1122], ["N", 0.1667, 0.6667, 0.126], ["N", 0.3333, 1.0, 0.126], ["N", 0.1667, 0.1667, 0.126], ["N", 0.3333, 0.5, 0.126], ["N", 0.5, 0.8333, 0.126], ["N", 0.5, 0.3333, 0.126], ["N", 0.6667, 0.6667, 0.126], ["N", 0.8333, 1.0, 0.126], ["N", 0.6667, 0.1667, 0.126], ["N", 0.8333, 0.5, 0.126], ["N", 0.0, 0.8333, 0.126], ["N", 1.0, 0.3333, 0.126], ["Ga", 0.1667, 0.6667, 0.1682], ["Ga", 0.3333, 1.0, 0.1682], ["Ga", 0.1667, 0.1667, 0.1682], ["Ga", 0.3333, 0.5, 0.1682], ["Ga", 0.5, 0.8333, 0.1682], ["Ga", 0.5, 0.3333, 0.1682], ["Ga", 0.6667, 0.6667, 0.1682], ["Ga", 0.8333, 1.0, 0.1682], ["Ga", 0.6667, 0.1667, 0.1682], ["Ga", 0.8333, 0.5, 0.1682], ["Ga", 0.0, 0.8333, 0.1682], ["Ga", 1.0, 0.3333, 0.1682], ["N", 0.0, 0.5, 0.1821], ["N", 0.1667, 0.8333, 0.1821], ["N", 0.0, 0.0, 0.1821], ["N", 0.1667, 0.3333, 0.1821], ["N", 0.3333, 0.6667, 0.1821], ["N", 0.3333, 0.1667, 0.1821], ["N", 0.5, 0.5, 0.1821], ["N", 0.6667, 0.8333, 0.1821], ["N", 0.5, 0.0, 0.1821], ["N", 0.6667, 0.3333, 0.1821], ["N", 0.8333, 0.6667, 0.1821], ["N", 0.8333, 0.1667, 0.1821], ["Ga", 0.0, 0.5, 0.2243], ["Ga", 0.1667, 0.8333, 0.2243], ["Ga", 0.0, 0.0, 0.2243], ["Ga", 0.1667, 0.3333, 0.2243], ["Ga", 0.3333, 0.6667, 0.2243], ["Ga", 0.3333, 0.1667, 0.2243], ["Ga", 0.5, 0.5, 0.2243], ["Ga", 0.6667, 0.8333, 0.2243], ["Ga", 0.5, 0.0, 0.2243], ["Ga", 0.6667, 0.3333, 0.2243], ["Ga", 0.8333, 0.6667, 0.2243], ["Ga", 0.8333, 0.1667, 0.2243], ["N", 0.1667, 0.6667, 0.2381], ["N", 0.3333, 1.0, 0.2381], ["N", 0.1667, 0.1667, 0.2381], ["N", 0.3333, 0.5, 0.2381], ["N", 0.5, 0.8333, 0.2381], ["N", 0.5, 0.3333, 0.2381], ["N", 0.6667, 0.6667, 0.2381], ["N", 0.8333, 1.0, 0.2381], ["N", 0.6667, 0.1667, 0.2381], ["N", 0.8333, 0.5, 0.2381], ["N", 0.0, 0.8333, 0.2381], ["N", 1.0, 0.3333, 0.2381], ["H", 0.3333, 1.0, 0.2602], ["H", 0.1667, 0.1667, 0.2602], ["H", 0.3333, 0.5, 0.2602], ["H", 0.5, 0.8333, 0.2602], ["H", 0.6667, 0.6667, 0.2602], ["H", 0.6667, 0.1667, 0.2602], ["H", 0.8333, 0.5, 0.2602], ["H", 0.0, 0.8333, 0.2602], ["H", 1.0, 0.3333, 0.2602], ["O", 0.9812, 0.931, 0.705], ["O", 0.0116, 0.0786, 0.8051], ["O", 0.9618, 0.026, 0.9613], ["O", 0.8434, 0.8033, 0.7576], ["O", 0.2839, 0.5189, 0.7604], ["O", 0.5763, 0.5595, 0.7592], ["O", 0.3577, 0.8434, 0.8692], ["O", 0.6895, 0.3103, 0.9603], ["O", 0.7192, 0.0379, 0.8695], ["Y", 0.8532, 0.2651, 0.8681], ["Si", 0.8277, 0.3298, 0.9452], ["O", 0.1371, 0.8016, 0.6458], ["Y", 0.6786, 0.7134, 0.7954], ["O", 0.1582, 0.8381, 0.9609], ["O", 0.5049, 0.6651, 0.8269], ["Si", 0.3119, 0.9774, 0.9501], ["O", 0.6753, 0.2922, 0.6473], ["Si", 0.4951, 0.6285, 0.8612], ["Y", 0.0744, 0.4172, 0.6793], ["O", 0.9897, 0.2111, 0.6959], ["O", 0.8633, 0.6482, 0.6465], ["O", 0.6039, 0.8119, 0.7556], ["Si", 0.0072, 0.9075, 0.8766], ["Y", 0.1931, 0.6191, 0.7876], ["Si", 0.1325, 0.0572, 0.8167], ["O", 0.3108, 0.9439, 0.9157], ["O", 0.7237, 0.2028, 0.7641], ["O", 0.694, 0.8038, 0.7062], ["O", 0.0031, 0.7701, 0.8884], ["Y", 0.2738, 0.5069, 0.9251], ["O", 0.0419, 0.2843, 0.7627], ["Si", 0.6255, 0.4971, 0.7332], ["O", 0.774, 0.589, 0.7172], ["O", 0.7132, 0.9191, 0.8069], ["Y", 0.4365, 0.628, 0.7274], ["O", 0.8255, 0.0274, 0.7413], ["O", 0.4064, 0.0138, 0.7509], ["O", 0.9906, 0.201, 0.9179], ["Si", 0.7531, 0.8565, 0.7393], ["O", 0.475, 0.8257, 0.9177], ["O", 0.3481, 0.7885, 0.8083], ["O", 0.6222, 0.3572, 0.7477], ["Si", 0.008, 0.651, 0.6578], ["O", 0.005, 0.0041, 0.6463], ["O", 0.0585, 0.6727, 0.8144], ["Y", 0.9892, 0.7544, 0.7276], ["O", 0.254, 0.322, 0.8984], ["O", 0.7758, 0.9622, 0.9184], ["O", 0.1797, 0.3838, 0.9604], ["Si", 0.8956, 0.5585, 0.8177], ["O", 0.4033, 0.8151, 0.7226], ["Si", 0.7403, 0.9202, 0.8848], ["O", 0.7415, 0.555, 0.9147], ["O", 0.1992, 0.668, 0.9143], ["Y", 0.8483, 0.0054, 0.6749], ["O", 0.603, 0.6865, 0.9298], ["Y", 0.6893, 0.6436, 0.6733], ["Y", 0.6052, 0.018, 0.7332], ["Si", 0.7113, 0.3352, 0.7735], ["O", 0.046, 0.2324, 0.8643], ["O", 0.802, 0.144, 0.6441], ["O", 0.4395, 0.965, 0.9638], ["O", 0.1677, 0.7434, 0.7533], ["Y", 0.856, 0.1236, 0.7895], ["O", 0.5577, 0.4837, 0.9625], ["Y", 0.5472, 0.8964, 0.8335], ["O", 0.3999, 0.6651, 0.9617], ["O", 0.5986, 0.7799, 0.8751], ["O", 0.8848, 0.4658, 0.846], ["O", 0.5198, 0.4811, 0.7066], ["Si", 0.5407, 0.7818, 0.9444], ["O", 0.4619, 0.0561, 0.8244], ["Si", 0.6597, 0.1434, 0.6576], ["O", 0.855, 0.4701, 0.7858], ["Y", 0.2401, 0.8667, 0.8335], ["O", 0.2467, 0.1829, 0.7029], ["O", 0.8356, 0.1844, 0.9582], ["O", 0.1895, 0.4122, 0.8088], ["O", 0.5239, 0.4988, 0.8632], ["O", 0.2658, 0.267, 0.7665], ["Si", 0.886, 0.0812, 0.9408], ["O", 0.6691, 0.1093, 0.6914], ["Si", 0.0979, 0.1959, 0.8951], ["O", 0.311, 0.1162, 0.9601], ["Si", 0.2964, 0.8653, 0.7341], ["O", 0.5993, 0.2958, 0.8011], ["O", 0.0885, 0.9493, 0.8453], ["Si", 0.3344, 0.817, 0.9034], ["O", 0.0182, 0.5221, 0.6426], ["Y", 0.3411, 0.356, 0.6732], ["O", 0.5211, 0.5047, 0.6455], ["O", 0.6998, 0.818, 0.647], ["Si", 0.6778, 0.598, 0.9419], ["Si", 0.6049, 0.2017, 0.8293], ["O", 0.5183, 0.0128, 0.6445], ["O", 0.2773, 0.4993, 0.6962], ["Y", 0.0029, 0.6745, 0.9301], ["Y", 0.0732, 0.1436, 0.7294], ["O", 0.8387, 0.3427, 0.9107], ["O", 0.0892, 0.0449, 0.8968], ["O", 0.8279, 0.6858, 0.9602], ["O", 0.0137, 0.6221, 0.6913], ["Y", 0.3792, 0.1612, 0.7797], ["O", 0.7865, 0.6144, 0.8236], ["O", 0.7412, 0.184, 0.8236], ["O", 0.6547, 0.8921, 0.9662], ["O", 0.9621, 0.4777, 0.9581], ["O", 0.211, 0.8966, 0.7102], ["Y", 0.1749, 0.0054, 0.674], ["Y", 0.2704, 0.3672, 0.8486], ["O", 0.1899, 0.9789, 0.7954], ["O", 0.854, 0.8859, 0.8708], ["O", 0.3222, 0.1748, 0.6458], ["O", 0.1735, 0.3598, 0.6453], ["Y", 0.715, 0.4965, 0.8697], ["Si", 0.1995, 0.3641, 0.7757], ["O", 0.34, 0.5686, 0.8739], ["O", 0.626, 0.2736, 0.8603], ["O", 0.2789, 0.1986, 0.8252]]}, "structure_after_r2scan": {"lattice_angstrom": [[9.567, 5.524, 0.0], [-9.567, 5.524, 0.0], [0.0, 0.0, 46.312]], "sites_fractional": [["Ga", 0.001, 0.4976, 0.6036], ["Ga", 0.1679, 0.8344, 0.6053], ["Ga", 0.0037, 0.0036, 0.6068], ["Ga", 0.1676, 0.333, 0.6069], ["Ga", 0.3368, 0.6653, 0.5989], ["Ga", 0.3357, 0.171, 0.6071], ["Ga", 0.508, 0.5014, 0.6063], ["Ga", 0.6754, 0.8331, 0.6085], ["Ga", 0.5019, 0.0015, 0.6057], ["Ga", 0.6679, 0.3286, 0.6077], ["Ga", 0.8389, 0.6668, 0.6052], ["Ga", 0.8317, 0.1639, 0.6042], ["N", 0.1701, 0.6679, 0.5912], ["N", 0.3338, 0.0003, 0.5927], ["N", 0.169, 0.1695, 0.5918], ["N", 0.3385, 0.4992, 0.5917], ["N", 0.5058, 0.8335, 0.5932], ["N", 0.5053, 0.3338, 0.5925], ["N", 0.6731, 0.6679, 0.5921], ["N", 0.8354, 0.9993, 0.5919], ["N", 0.667, 0.1659, 0.5906], ["N", 0.8332, 0.4973, 0.5921], ["N", 0.0024, 0.8349, 0.5919], ["N", 0.0007, 0.3318, 0.5919], ["Ga", 0.166, 0.6674, 0.5487], ["Ga", 0.3335, 0.0009, 0.5503], ["Ga", 0.1668, 0.1667, 0.5502], ["Ga", 0.334, 0.4977, 0.5493], ["Ga", 0.5034, 0.8357, 0.5498], ["Ga", 0.501, 0.333, 0.5505], ["Ga", 0.6676, 0.6671, 0.5502], ["Ga", 0.8339, 0.9996, 0.5502], ["Ga", 0.667, 0.1675, 0.5495], ["Ga", 0.8317, 0.4989, 0.55], ["Ga", 0.9998, 0.8341, 0.5499], ["Ga", 0.0001, 0.3324, 0.5498], ["N", 0.0, 0.5, 0.5359], ["N", 0.1667, 0.8333, 0.5359], ["N", 0.0, 0.0, 0.5359], ["N", 0.1667, 0.3333, 0.5359], ["N", 0.3333, 0.6667, 0.5359], ["N", 0.3333, 0.1667, 0.5359], ["N", 0.5, 0.5, 0.5359], ["N", 0.6667, 0.8333, 0.5359], ["N", 0.5, 0.0, 0.5359], ["N", 0.6667, 0.3333, 0.5359], ["N", 0.8333, 0.6667, 0.5359], ["N", 0.8333, 0.1667, 0.5359], ["Ga", 0.0, 0.5, 0.4937], ["Ga", 0.1667, 0.8333, 0.4937], ["Ga", 0.0, 0.0, 0.4937], ["Ga", 0.1667, 0.3333, 0.4937], ["Ga", 0.3333, 0.6667, 0.4937], ["Ga", 0.3333, 0.1667, 0.4937], ["Ga", 0.5, 0.5, 0.4937], ["Ga", 0.6667, 0.8333, 0.4937], ["Ga", 0.5, 0.0, 0.4937], ["Ga", 0.6667, 0.3333, 0.4937], ["Ga", 0.8333, 0.6667, 0.4937], ["Ga", 0.8333, 0.1667, 0.4937], ["N", 0.1667, 0.6667, 0.4799], ["N", 0.3333, 1.0, 0.4799], ["N", 0.1667, 0.1667, 0.4799], ["N", 0.3333, 0.5, 0.4799], ["N", 0.5, 0.8333, 0.4799], ["N", 0.5, 0.3333, 0.4799], ["N", 0.6667, 0.6667, 0.4799], ["N", 0.8333, 1.0, 0.4799], ["N", 0.6667, 0.1667, 0.4799], ["N", 0.8333, 0.5, 0.4799], ["N", 0.0, 0.8333, 0.4799], ["N", 1.0, 0.3333, 0.4799], ["Ga", 0.1667, 0.6667, 0.4376], ["Ga", 0.3333, 1.0, 0.4376], ["Ga", 0.1667, 0.1667, 0.4376], ["Ga", 0.3333, 0.5, 0.4376], ["Ga", 0.5, 0.8333, 0.4376], ["Ga", 0.5, 0.3333, 0.4376], ["Ga", 0.6667, 0.6667, 0.4376], ["Ga", 0.8333, 1.0, 0.4376], ["Ga", 0.6667, 0.1667, 0.4376], ["Ga", 0.8333, 0.5, 0.4376], ["Ga", 0.0, 0.8333, 0.4376], ["Ga", 1.0, 0.3333, 0.4376], ["N", 0.0, 0.5, 0.4238], ["N", 0.1667, 0.8333, 0.4238], ["N", 0.0, 0.0, 0.4238], ["N", 0.1667, 0.3333, 0.4238], ["N", 0.3333, 0.6667, 0.4238], ["N", 0.3333, 0.1667, 0.4238], ["N", 0.5, 0.5, 0.4238], ["N", 0.6667, 0.8333, 0.4238], ["N", 0.5, 0.0, 0.4238], ["N", 0.6667, 0.3333, 0.4238], ["N", 0.8333, 0.6667, 0.4238], ["N", 0.8333, 0.1667, 0.4238], ["Ga", 0.0, 0.5, 0.3815], ["Ga", 0.1667, 0.8333, 0.3815], ["Ga", 0.0, 0.0, 0.3815], ["Ga", 0.1667, 0.3333, 0.3815], ["Ga", 0.3333, 0.6667, 0.3815], ["Ga", 0.3333, 0.1667, 0.3815], ["Ga", 0.5, 0.5, 0.3815], ["Ga", 0.6667, 0.8333, 0.3815], ["Ga", 0.5, 0.0, 0.3815], ["Ga", 0.6667, 0.3333, 0.3815], ["Ga", 0.8333, 0.6667, 0.3815], ["Ga", 0.8333, 0.1667, 0.3815], ["N", 0.1667, 0.6667, 0.3677], ["N", 0.3333, 1.0, 0.3677], ["N", 0.1667, 0.1667, 0.3677], ["N", 0.3333, 0.5, 0.3677], ["N", 0.5, 0.8333, 0.3677], ["N", 0.5, 0.3333, 0.3677], ["N", 0.6667, 0.6667, 0.3677], ["N", 0.8333, 1.0, 0.3677], ["N", 0.6667, 0.1667, 0.3677], ["N", 0.8333, 0.5, 0.3677], ["N", 0.0, 0.8333, 0.3677], ["N", 1.0, 0.3333, 0.3677], ["H", 0.3333, 1.0, 0.3457], ["H", 0.1667, 0.1667, 0.3457], ["H", 0.3333, 0.5, 0.3457], ["H", 0.5, 0.8333, 0.3457], ["H", 0.6667, 0.6667, 0.3457], ["H", 0.6667, 0.1667, 0.3457], ["H", 0.8333, 0.5, 0.3457], ["H", 0.0, 0.8333, 0.3457], ["H", 1.0, 0.3333, 0.3457], ["Ga", 0.9955, 0.4975, 0.9994], ["Ga", 0.1632, 0.833, 0.0016], ["Ga", 0.9968, 0.0063, 0.9994], ["Ga", 0.1679, 0.3384, 0.9976], ["Ga", 0.3397, 0.6654, 0.0001], ["Ga", 0.329, 0.1622, 0.9989], ["Ga", 0.5028, 0.4979, 0.9995], ["Ga", 0.664, 0.8401, 0.0033], ["Ga", 0.4926, 0.9959, 0.0015], ["Ga", 0.6631, 0.332, 0.9987], ["Ga", 0.8302, 0.6713, 0.0006], ["Ga", 0.8286, 0.1663, 0.0016], ["N", 0.1663, 0.6634, 0.0119], ["N", 0.3269, 0.9981, 0.0157], ["N", 0.166, 0.1704, 0.0125], ["N", 0.3371, 0.4989, 0.0139], ["N", 0.4944, 0.8327, 0.0161], ["N", 0.4969, 0.328, 0.0133], ["N", 0.6645, 0.6706, 0.0141], ["N", 0.8328, 0.0043, 0.0153], ["N", 0.662, 0.1644, 0.0138], ["N", 0.8307, 0.5026, 0.0133], ["N", 0.9975, 0.838, 0.0134], ["N", 0.9971, 0.3333, 0.0133], ["Ga", 0.1671, 0.666, 0.0554], ["Ga", 0.3327, 0.0005, 0.0567], ["Ga", 0.1672, 0.1678, 0.055], ["Ga", 0.334, 0.4995, 0.0557], ["Ga", 0.4987, 0.8332, 0.0571], ["Ga", 0.4993, 0.332, 0.0555], ["Ga", 0.6659, 0.6666, 0.0562], ["Ga", 0.8339, 0.001, 0.0569], ["Ga", 0.6658, 0.1664, 0.056], ["Ga", 0.8327, 0.5, 0.0556], ["Ga", 0.9995, 0.8345, 0.0559], ["Ga", 0.0005, 0.3335, 0.0557], ["N", 0.0, 0.5, 0.0699], ["N", 0.1667, 0.8333, 0.0699], ["N", 0.0, 0.0, 0.0699], ["N", 0.1667, 0.3333, 0.0699], ["N", 0.3333, 0.6667, 0.0699], ["N", 0.3333, 0.1667, 0.0699], ["N", 0.5, 0.5, 0.0699], ["N", 0.6667, 0.8333, 0.0699], ["N", 0.5, 0.0, 0.0699], ["N", 0.6667, 0.3333, 0.0699], ["N", 0.8333, 0.6667, 0.0699], ["N", 0.8333, 0.1667, 0.0699], ["Ga", 0.0, 0.5, 0.1122], ["Ga", 0.1667, 0.8333, 0.1122], ["Ga", 0.0, 0.0, 0.1122], ["Ga", 0.1667, 0.3333, 0.1122], ["Ga", 0.3333, 0.6667, 0.1122], ["Ga", 0.3333, 0.1667, 0.1122], ["Ga", 0.5, 0.5, 0.1122], ["Ga", 0.6667, 0.8333, 0.1122], ["Ga", 0.5, 0.0, 0.1122], ["Ga", 0.6667, 0.3333, 0.1122], ["Ga", 0.8333, 0.6667, 0.1122], ["Ga", 0.8333, 0.1667, 0.1122], ["N", 0.1667, 0.6667, 0.126], ["N", 0.3333, 1.0, 0.126], ["N", 0.1667, 0.1667, 0.126], ["N", 0.3333, 0.5, 0.126], ["N", 0.5, 0.8333, 0.126], ["N", 0.5, 0.3333, 0.126], ["N", 0.6667, 0.6667, 0.126], ["N", 0.8333, 1.0, 0.126], ["N", 0.6667, 0.1667, 0.126], ["N", 0.8333, 0.5, 0.126], ["N", 0.0, 0.8333, 0.126], ["N", 1.0, 0.3333, 0.126], ["Ga", 0.1667, 0.6667, 0.1682], ["Ga", 0.3333, 1.0, 0.1682], ["Ga", 0.1667, 0.1667, 0.1682], ["Ga", 0.3333, 0.5, 0.1682], ["Ga", 0.5, 0.8333, 0.1682], ["Ga", 0.5, 0.3333, 0.1682], ["Ga", 0.6667, 0.6667, 0.1682], ["Ga", 0.8333, 1.0, 0.1682], ["Ga", 0.6667, 0.1667, 0.1682], ["Ga", 0.8333, 0.5, 0.1682], ["Ga", 0.0, 0.8333, 0.1682], ["Ga", 1.0, 0.3333, 0.1682], ["N", 0.0, 0.5, 0.1821], ["N", 0.1667, 0.8333, 0.1821], ["N", 0.0, 0.0, 0.1821], ["N", 0.1667, 0.3333, 0.1821], ["N", 0.3333, 0.6667, 0.1821], ["N", 0.3333, 0.1667, 0.1821], ["N", 0.5, 0.5, 0.1821], ["N", 0.6667, 0.8333, 0.1821], ["N", 0.5, 0.0, 0.1821], ["N", 0.6667, 0.3333, 0.1821], ["N", 0.8333, 0.6667, 0.1821], ["N", 0.8333, 0.1667, 0.1821], ["Ga", 0.0, 0.5, 0.2243], ["Ga", 0.1667, 0.8333, 0.2243], ["Ga", 0.0, 0.0, 0.2243], ["Ga", 0.1667, 0.3333, 0.2243], ["Ga", 0.3333, 0.6667, 0.2243], ["Ga", 0.3333, 0.1667, 0.2243], ["Ga", 0.5, 0.5, 0.2243], ["Ga", 0.6667, 0.8333, 0.2243], ["Ga", 0.5, 0.0, 0.2243], ["Ga", 0.6667, 0.3333, 0.2243], ["Ga", 0.8333, 0.6667, 0.2243], ["Ga", 0.8333, 0.1667, 0.2243], ["N", 0.1667, 0.6667, 0.2381], ["N", 0.3333, 1.0, 0.2381], ["N", 0.1667, 0.1667, 0.2381], ["N", 0.3333, 0.5, 0.2381], ["N", 0.5, 0.8333, 0.2381], ["N", 0.5, 0.3333, 0.2381], ["N", 0.6667, 0.6667, 0.2381], ["N", 0.8333, 1.0, 0.2381], ["N", 0.6667, 0.1667, 0.2381], ["N", 0.8333, 0.5, 0.2381], ["N", 0.0, 0.8333, 0.2381], ["N", 1.0, 0.3333, 0.2381], ["H", 0.3333, 1.0, 0.2602], ["H", 0.1667, 0.1667, 0.2602], ["H", 0.3333, 0.5, 0.2602], ["H", 0.5, 0.8333, 0.2602], ["H", 0.6667, 0.6667, 0.2602], ["H", 0.6667, 0.1667, 0.2602], ["H", 0.8333, 0.5, 0.2602], ["H", 0.0, 0.8333, 0.2602], ["H", 1.0, 0.3333, 0.2602], ["O", 0.9868, 0.9434, 0.7046], ["O", 0.02, 0.0922, 0.8057], ["O", 0.9663, 0.0354, 0.9615], ["O", 0.8507, 0.8178, 0.7575], ["O", 0.2902, 0.5294, 0.7597], ["O", 0.5846, 0.573, 0.759], ["O", 0.3609, 0.8485, 0.8687], ["O", 0.6908, 0.3154, 0.9602], ["O", 0.7233, 0.0456, 0.8697], ["Y", 0.8576, 0.2727, 0.8685], ["Si", 0.8294, 0.3357, 0.9452], ["O", 0.14, 0.8102, 0.6455], ["Y", 0.6871, 0.725, 0.7956], ["O", 0.1593, 0.8393, 0.9608], ["O", 0.5121, 0.675, 0.827], ["Si", 0.3134, 0.9784, 0.95], ["O", 0.6773, 0.2976, 0.6469], ["Si", 0.5019, 0.6362, 0.8612], ["Y", 0.0822, 0.4285, 0.6793], ["O", 0.9978, 0.2222, 0.6952], ["O", 0.866, 0.656, 0.6462], ["O", 0.6101, 0.8253, 0.7556], ["Si", 0.0132, 0.9164, 0.8763], ["Y", 0.1995, 0.6289, 0.7872], ["Si", 0.1392, 0.0673, 0.817], ["O", 0.3137, 0.9471, 0.9156], ["O", 0.7312, 0.2143, 0.7642], ["O", 0.6993, 0.8147, 0.7063], ["O", 0.0066, 0.7788, 0.8887], ["Y", 0.2744, 0.5101, 0.9253], ["O", 0.0495, 0.2943, 0.7626], ["Si", 0.6323, 0.5091, 0.7332], ["O", 0.7804, 0.602, 0.7171], ["O", 0.7205, 0.9295, 0.807], ["Y", 0.4438, 0.6414, 0.7269], ["O", 0.8323, 0.04, 0.7409], ["O", 0.4126, 0.0252, 0.7512], ["O", 0.992, 0.2074, 0.9175], ["Si", 0.7585, 0.869, 0.7393], ["O", 0.476, 0.8275, 0.9174], ["O", 0.3552, 0.7982, 0.8078], ["O", 0.632, 0.371, 0.7478], ["Si", 0.0111, 0.6605, 0.6577], ["O", 0.0095, 0.0128, 0.6459], ["O", 0.0664, 0.6829, 0.8146], ["Y", 0.9951, 0.7681, 0.7278], ["O", 0.2571, 0.3294, 0.8988], ["O", 0.7816, 0.9666, 0.9183], ["O", 0.1802, 0.3858, 0.9604], ["Si", 0.9034, 0.5689, 0.818], ["O", 0.4099, 0.8288, 0.7223], ["Si", 0.7466, 0.9285, 0.8846], ["O", 0.7447, 0.5607, 0.9148], ["O", 0.2002, 0.6714, 0.9136], ["Y", 0.854, 0.0147, 0.6749], ["O", 0.6044, 0.6895, 0.9299], ["Y", 0.6943, 0.6533, 0.6733], ["Y", 0.6116, 0.0299, 0.7334], ["Si", 0.7198, 0.3473, 0.7736], ["O", 0.0515, 0.2422, 0.8643], ["O", 0.804, 0.149, 0.644], ["O", 0.4396, 0.964, 0.9639], ["O", 0.1739, 0.7542, 0.753], ["Y", 0.8628, 0.1335, 0.7896], ["O", 0.5594, 0.4875, 0.9625], ["Y", 0.5522, 0.903, 0.8333], ["O", 0.4001, 0.6678, 0.9617], ["O", 0.607, 0.7859, 0.8754], ["O", 0.8904, 0.4739, 0.8459], ["O", 0.5256, 0.4908, 0.7066], ["Si", 0.5408, 0.7837, 0.9443], ["O", 0.4707, 0.0655, 0.8235], ["Si", 0.6626, 0.1497, 0.6576], ["O", 0.8639, 0.4815, 0.7858], ["Y", 0.2483, 0.8777, 0.8328], ["O", 0.2514, 0.1944, 0.7025], ["O", 0.8363, 0.189, 0.9579], ["O", 0.2, 0.4241, 0.8084], ["O", 0.5298, 0.5056, 0.8627], ["O", 0.2743, 0.2782, 0.7663], ["Si", 0.8894, 0.0879, 0.9406], ["O", 0.674, 0.1195, 0.6914], ["Si", 0.1015, 0.2036, 0.895], ["O", 0.3141, 0.1178, 0.9601], ["Si", 0.3027, 0.8777, 0.7342], ["O", 0.6078, 0.3071, 0.8012], ["O", 0.0952, 0.9571, 0.8451], ["Si", 0.3363, 0.8204, 0.9029], ["O", 0.0197, 0.5297, 0.6429], ["Y", 0.3469, 0.3667, 0.6731], ["O", 0.5272, 0.5133, 0.6454], ["O", 0.7045, 0.8262, 0.647], ["Si", 0.6798, 0.602, 0.942], ["Si", 0.613, 0.211, 0.829], ["O", 0.5213, 0.018, 0.6446], ["O", 0.2864, 0.5134, 0.6954], ["Y", 0.0031, 0.6771, 0.9296], ["Y", 0.0793, 0.1553, 0.7291], ["O", 0.8435, 0.3535, 0.9108], ["O", 0.0948, 0.0538, 0.8965], ["O", 0.8296, 0.6894, 0.9604], ["O", 0.0185, 0.638, 0.6914], ["Y", 0.3863, 0.1717, 0.7801], ["O", 0.794, 0.6243, 0.8236], ["O", 0.7503, 0.1951, 0.8235], ["O", 0.6559, 0.8936, 0.966], ["O", 0.9636, 0.4821, 0.9585], ["O", 0.2175, 0.9115, 0.7106], ["Y", 0.1799, 0.0161, 0.6739], ["Y", 0.2753, 0.3757, 0.8485], ["O", 0.1953, 0.9902, 0.7949], ["O", 0.8619, 0.8986, 0.8699], ["O", 0.3271, 0.1845, 0.6456], ["O", 0.1796, 0.3708, 0.645], ["Y", 0.7188, 0.5009, 0.8698], ["Si", 0.2078, 0.3752, 0.7753], ["O", 0.3472, 0.5762, 0.874], ["O", 0.631, 0.2796, 0.8602], ["O", 0.2866, 0.2074, 0.8256]]}, "definitions": "The barrier for holes is the channel's valence edge less the insulator's, and that for electrons is the insulator's conduction edge less the channel's. By our own rule, the glass's valence edge passes over one filled level for every 20 anions, which in oxides usually puts it 0.2 to 0.7 eV under the highest, and with nitrogen can put it further. Its conduction edge passes over up to as many empty levels that are spread over fewer than ten atoms.", "run_times": ["r²SCAN and HSE06 on the channel's crystal (4 atoms): 11 s on 16 vCPUs (Intel Xeon).", "melt, quench and vibrations of the glass with PET-MAD, 6 runs (110 atoms): 1,613 to 2,934 s each on 4 vCPUs (AMD EPYC).", "r²SCAN relaxation of the glass in the DFT code, 6 runs (110 atoms): 93 to 789 s each on 16 vCPUs (AMD EPYC, Intel Xeon).", "levels of the glass in the DFT code, once with HSE06 and twice with dielectric-dependent PBE0, 6 runs (110 atoms): 239 to 396 s each on 16 vCPUs (AMD EPYC, Intel Xeon).", "melt and quench of the insulator on the channel with PET-MAD, 10 runs (287 atoms): 650 to 1,681 s each on 16 vCPUs (AMD EPYC, Intel Xeon).", "r²SCAN relaxation of the stack in the DFT code, 10 runs (377 atoms): 355 to 463 s each on 16 vCPUs (AMD EPYC)."]}